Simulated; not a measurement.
{"formula": "Sr3InGa", "space_group": "Cmcm", "property": "electric field gradients and quadrupole couplings", "method": {"name": "r²SCAN", "program": "dft", "known_error": "These runs use the DFT code's usual PAW data, as the ground state did."}, "notes": ["The gradients are for atoms at rest. Vzz is the tensor's principal value of largest size. A coupling is the size of eQVzz/h, for the isotope's tabulated quadrupole moment Q (Stone, IAEA, INDC(NDS)-0833, 2021). A site's number counts its element's sites in the structure's order.", "Spin–orbit coupling is left out, which can move the gradients at and beside In. In our tests it moved some heavy elements' by next to nothing, and Bi's in Bi₂Se₃ by over half.", "The gradients are those of the magnetic state, whose order, uneven filling of the orbitals or slight distortion can give a site a gradient or an asymmetry that the structure's symmetry forbids. Where it makes a site's atoms differ, the largest is given. An NQR line leaves out the hyperfine field of that order, which would split it."], "caution": "Some of these results are doubtful; see the notes after them.", "values": {"sites": {"Sr1": {"Vzz_1e21_V_per_m2": -0.67, "asymmetry": 0.16, "isotope": "87Sr", "quadrupole_coupling_size_MHz": 4.96, "highest_NQR_line_MHz": 0.825}, "Sr2": {"Vzz_1e21_V_per_m2": null}, "Sr3": {"Vzz_1e21_V_per_m2": -0.6, "asymmetry": 0.52, "isotope": "87Sr", "quadrupole_coupling_size_MHz": 4.44, "highest_NQR_line_MHz": 0.724}, "In": {"Vzz_1e21_V_per_m2": -2.81, "asymmetry": 0.02, "isotope": "115In", "quadrupole_coupling_size_MHz": 52.5, "highest_NQR_line_MHz": 8.76}, "Ga": {"Vzz_1e21_V_per_m2": -1.8, "asymmetry": 0.03, "Vzz_axis": "along b", "isotope": "69Ga", "quadrupole_coupling_size_MHz": 7.44, "highest_NQR_line_MHz": 3.72}}}, "structure": {"cell": {"a": 5.667, "b": 22.771, "c": 5.64}, "sites": [["Sr", "4c", 0, 0.0774, 0.25], ["Sr", "4c", 0, 0.25, 0.25], ["Sr", "4c", 0, 0.4229, 0.25], ["In", "4c", 0, 0.6605, 0.25], ["Ga", "4c", 0, 0.8411, 0.25]], "relaxed_in": "r²SCAN", "starting_structure": "a calculated one from the Alexandria database"}, "ground_state": {"method": "r²SCAN", "program": "dft", "energy_above_hull_meV_per_atom": 76, "magnetic_order": "antiferromagnetic", "kind_of_order_is_decided_in_this_method": false}, "notes_on_the_results": {"notes": ["In 10²¹ V/m², Vzz comes out as +0.39 (asymmetry 0.42) at Sr2. That isn't given as a value, since it changes much with the k-points.", "At Ga, a coarser mesh of k-points changes the gradient by 11%.", "At Sr1, Sr3 and In, a coarser mesh of k-points may change the gradient by up to a quarter, or by 0.04 × 10²¹ V/m² where it is small.", "The remaining notes are on the crystal's structure and ground state.", "DFT often gives a metal weak moments that the real one lacks, so this one's may not be real."]}, "run_times": {"this_property": ["r²SCAN single point with electric field gradients (20 atoms, 256 k-points, spin-polarised): 3.5 min on 16 vCPUs (Intel Xeon).", "r²SCAN single point with electric field gradients on a coarser k-mesh as a check (20 atoms, 140 k-points, spin-polarised): 1.8 min on 16 vCPUs (Intel Xeon).", "Together these used 85 vCPU-minutes."]}}